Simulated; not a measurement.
{"formula": "C12H9ClMnN8", "space_group": "P-1", "property": "altermagnetism and spin splitting", "method": {"name": "r²SCAN+rVV10", "program": "dft", "known_error": "Its classing of a given order agreed with a second analysis for all 137 antiferromagnets in our tests, so it is as sure as the calculated order and structure."}, "notes": ["The remaining notes are on the crystal's structure and ground state.", "r²SCAN makes azides too stable beside N₂. So an azide can seem stable though the real one would release energy by giving off N₂.", "Without a U, the gap in r²SCAN+rVV10 of a compound with moments on an open d shell can be several times too narrow.", "r²SCAN+rVV10 can choose the wrong magnetic order, or give one to a crystal that really has none."], "values": {"is_altermagnet": false, "largest_spin_moment_within_a_sphere_μB": 4.07}, "structure": {"cell": {"a": 7.184, "b": 9.774, "c": 10.199, "alpha": 99.81, "beta": 91.33, "gamma": 104.46}, "sites": [["Mn", "2i", 0.2168, 0.1212, 0.4799], ["C", "2i", 0.0499, 0.3381, 0.1417], ["C", "2i", 0.0351, 0.2408, 0.2296], ["C", "2i", 0.078, 0.8999, 0.8087], ["C", "2i", 0.0495, 0.7062, 0.9827], ["C", "2i", 0.1729, 0.4086, 0.418], ["C", "2i", 0.1813, 0.939, 0.9315], ["C", "2i", 0.1677, 0.8448, 0.0206], ["C", "2i", 0.2711, 0.4499, 0.5501], ["C", "2i", 0.3072, 0.5911, 0.6179], ["C", "2i", 0.405, 0.3795, 0.7262], ["C", "2i", 0.3927, 0.6254, 0.7467], ["C", "2i", 0.4413, 0.5176, 0.8016], ["N", "2i", 0.0475, 0.8962, 0.4136], ["N", "2i", 0.1043, 0.7983, 0.3574], ["N", "2i", 0.1296, 0.2767, 0.3579], ["N", "2i", 0.1582, 0.7031, 0.3032], ["N", "2i", 0.3214, 0.3457, 0.603], ["N", "2i", 0.3815, 0.063, 0.629], ["N", "2i", 0.4133, 0.0807, 0.3317], ["N", "2i", 0.4836, 0.9909, 0.6468], ["H", "2i", 0.1403, 0.4467, 0.1695], ["H", "2i", 0.0883, 0.976, 0.7418], ["H", "2i", 0.0352, 0.6333, 0.0531], ["H", "2i", 0.1358, 0.4938, 0.3747], ["H", "2i", 0.2461, 0.8798, 0.1174], ["H", "2i", 0.269, 0.6718, 0.5694], ["H", "2i", 0.4438, 0.2926, 0.7642], ["H", "2i", 0.49, 0.4599, 0.0986], ["H", "2i", 0.4229, 0.7346, 0.8012], ["Cl", "2i", 0.3304, 0.1117, 0.975]], "relaxed_in": "r²SCAN+rVV10", "starting_structure": "a measured one from the Crystallography Open Database"}, "ground_state": {"method": "r²SCAN+rVV10", "program": "dft", "energy_above_hull_meV_per_atom": 336, "magnetic_order": "antiferromagnetic"}, "notes_on_the_results": {"notes": ["In the calculated order, spins are parallel out to 3.49 Å, and opposed in all of the Mn–Mn pairs at 5.24 Å and in all at 7.18 Å. The real crystal's pattern can be another.", "It isn't an altermagnet, since a translation takes one spin's atoms to the other's, which makes the two spins' bands the same at every k-point. None of the orders that were searched is one.", "The remaining notes are on the crystal's structure and ground state.", "Its volume ends 8% smaller than in the measured structure from which it began. The calculation leaves out thermal and zero-point expansion."]}}